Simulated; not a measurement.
{"fragment": "SiCl", "formula": "SiCl", "covered_by": "Si*, 16 in the cell, or 15.3 a nm²", "face": "δ-Ni₂Si(100)", "about": "Part of a network of reactions for the thermal atomic layer deposition of Ni2Si on itself. The slab was cut from the crystal at rev-vdW-DF2's lattice (a = 5.016, b = 3.715, c = 7.040 Å), and is 6.9 Å thick, with its lowest 44% of atoms held and Ni outermost. In rev-vdW-DF2 it had the lowest surface energy, by only 1 to 3%, of 57 endings of 9 low-index faces that aren't polar, each in its smallest cell, at chemical potentials midway between those of the film's equilibria with its two neighbouring solids. In rev-vdW-DF2's tests of this slab with Cl, CO and an adatom, a finer k-mesh than the energies' moved an energy of adsorption by up to 0.007 eV (0.5%), a wider cell (where the site was the same) by 0.009 eV (0.7%), and more held layers by 0.07 eV (5.0%), where the percentages are of those energies' mean size. The film is taken to be this form of the crystal, though it may grow in another, or be amorphous.", "method": "Plane-wave PAW DFT in our DFT code. rev-vdW-DF2 made the structures and vibrations, from starts that learned potentials proposed, and r²SCAN+rVV10, optB88-vdW and RPBE are single points on those structures. optB88-vdW is close kin to rev-vdW-DF2, so their agreement shows little. RPBE has no dispersion, so it binds large fragments too weakly, to the slab and to each other. A star marks what is adsorbed. Energies are electronic, with no zero-point energy unless they say so. PET-MAD ran with D3 dispersion. The slab is Ni48Si24, with its lowest 32 atoms held, in a cell of 1.05 nm² by 25 Å, with a dipole correction. Its k-mesh is 2×2 shifted for structures and 3×3 for energies, which are extrapolated from a Gaussian smearing of 0.2 eV. Each energy had a search for lower electronic states. rev-vdW-DF2's also tested for a magnet, and the other methods have spin only where it found one. In a bond or a structure the slab's atoms are marked (s) and the layer's (l), and z is from the slab's highest atom under the layer alone. Atoms count as bonded within 1.22 times the sum of their covalent radii plus 0.1 Å, and hollows of different stacking aren't told apart. Wavenumbers are with the slab held still, so by the reduced mass the stretch of a bond to one of its atoms is too low, by up to about half where that atom is much the lighter. The layer is held still too, so the stretch of a heavy atom's bond to one of its light atoms can be several times too low. The layer serves as the surface. Its atoms stay near their places in the lowest arrangement found in which all touch the slab, and none of the slab's moves by over about 1.8 Å. Each energy is taken against that layer alone. Whatever the equation names is added to the whole layer. Whether such a layer would form, or last at a process's temperature, isn't tested here.", "the_layer_alone_in_rev-vdW-DF2": {"copies_by_their_bonds": {"Si to 3 Ni and 2 Si": 5, "Si to 1 Ni": 4, "Si to 2 Ni": 3, "Si to 2 Ni and 1 Si": 2, "Si to 3 Ni and 3 Si": 1, "Si to 3 Ni": 1}, "contacts_of_bonding_length_between_copies": {"Si–Si": 23}}, "known_errors": ["Against 9 binding energies of H, O and small molecules on Ru, Rh and Ir, derived from measurements, the mean absolute error was 0.33 eV (29% of the mean size) in rev-vdW-DF2, 0.49 (43%) in r²SCAN+rVV10, 0.33 (29%) in optB88-vdW and 0.29 (25%) in RPBE. In rev-vdW-DF2, all of them were too strong. RPBE's error is mostly that of NH₃ and two alkanes, which it binds too weakly or not at all. In rev-vdW-DF2, 7 differences between them of over 0.2 eV (0.61 on average) were 25% off, and 100% had the right sign. So rev-vdW-DF2 missed our pass mark (0.2 eV and 25%, with differences under 50% off and 85% right in sign). Trends between faces are barely tested. No measured case had a halogen, a precursor or a large ligand, or was on Mo or a compound.", "That check is of clean faces. Among spectators only two values were checked, water's binding among O on Ru and CO's barrier to burning among O on Rh (with 0.44 of a layer, against the measured 0.5), and the mean absolute error was 0.18 eV (20% of the mean size) in rev-vdW-DF2, 0.33 (37%) in r²SCAN+rVV10, 0.18 (21%) in optB88-vdW and 0.27 (30%) in RPBE. These are too few for a pass.", "A lower arrangement may exist. A fragment that is no step's reactant has seldom had such a start.", "Of 161 random states and tops on covered faces, a search twice as long from another seed found one lower by over 0.1 eV for 29 (18%), by 1.12 eV at most, and only a higher one for 25. It found one for 1 of the 2 that had none.", "In 14 random cases with no spin in the narrower cells, VASP's r²SCAN+rVV10 gave the saddles' heights over their two ends within 0.008 eV of this program's on average (1.0% of their mean size), and 0.04 eV at worst."], "search": "The learned potential PET-MAD relaxed 40 starts, and then 16 changes to the lowest. Another learned potential relaxed the lowest again, with more starts. DFT relaxed 4 of the proposed structures.", "reaction": "SiH4(g) + HCl(g) → SiCl* + 2.5 H2(g)", "its_energy_eV": {"covered": {"rev-vdW-DF2": -1.11, "r²SCAN+rVV10": -1.0, "optB88-vdW": -1.12, "RPBE": -0.5, "range": "0.62 eV, 66% of their mean size (0.12 eV without RPBE)", "signs": "agree"}, "clean": {"rev-vdW-DF2": -1.74, "r²SCAN+rVV10": -1.72, "optB88-vdW": -1.66, "RPBE": -1.42}}, "rise_from_the_clean_face_eV": {"rev-vdW-DF2": 0.64, "r²SCAN+rVV10": 0.71, "optB88-vdW": 0.54, "RPBE": 0.93, "range": "0.39 eV, 55% of their mean size (0.17 eV without RPBE)", "signs": "agree"}, "in_rev-vdW-DF2": {"bonded": "Si to 3 Si", "bonded_on_the_clean_face": "Si to 4 Ni and 1 Si", "bonds_to_the_slab_Å": {"Si1–Si(l)": [2.33, 2.33, 2.33]}, "own_bonds_Å": {"Si1–Cl2": 2.08}, "bader_charge_e": -0.11, "bader_charges_e": {"Si1": 0.62, "Cl2": -0.74}, "work_function_eV": {"the_layer_alone": 4.84, "with_it": 5.01}, "wavenumbers_cm-1": "68 73 171 292 357 525", "structure_Å": "Si1 0.00 0.00 2.47; Cl2 0.74 0.78 4.24; Si(l) -2.12 0.67 1.75; Si(l) 0.83 0.87 0.46; Si(l) 0.79 -2.08 1.75"}, "notes_on_the_results": {"doubts": ["SiCl* moves an atom of the slab or the layer by 0.84 Å, so it doesn't simply lie on the face as that was cut."]}, "run_times": ["a search for a fragment's layers with the learned potential PET-MAD (97 atoms): 3,870 s on 16 vCPUs (AMD EPYC).", "anneals by molecular dynamics, and relaxations with a learned potential, and not DFT (88 atoms): 92 s on one shared H100.", "relaxations with a learned potential, and not DFT, 2 runs (88 to 90 atoms): 1 to 7 s each on one shared H100.", "rev-vdW-DF2 relaxation of a slab in our DFT code, 9 runs (88 to 90 atoms): 44 to 232 s each on 16 vCPUs (AMD EPYC, Intel Xeon).", "rev-vdW-DF2 single point on a slab in our DFT code, with a search for lower electronic states, 4 runs (88 to 90 atoms): 24 to 1,283 s each on 16 vCPUs (AMD EPYC, Intel Xeon).", "a search for a fragment's poses with the learned potential PET-MAD (90 atoms): 194 s on 16 vCPUs (AMD EPYC).", "r²SCAN+rVV10 single point on a slab in our DFT code, with a search for lower electronic states, 2 runs (88 to 90 atoms): 180 to 495 s each on 16 vCPUs (AMD EPYC, Intel Xeon).", "optB88-vdW single point on a slab in our DFT code, with a search for lower electronic states, 2 runs (88 to 90 atoms): 46 to 235 s each on 16 vCPUs (AMD EPYC, Intel Xeon).", "RPBE single point on a slab in our DFT code, with a search for lower electronic states, 2 runs (88 to 90 atoms): 42 to 107 s each on 16 vCPUs (AMD EPYC, Intel Xeon).", "rev-vdW-DF2 force constants of an adsorbate by finite differences in our DFT code (90 atoms): 180 s on 16 vCPUs (AMD EPYC)."]}